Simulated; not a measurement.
{"formula": "SmMo2SbO9", "space_group": "C2/c", "property": "electric field gradients and quadrupole couplings", "method": {"name": "r²SCAN", "program": "our DFT code", "known_error": "In our tests on 74 crystals, 83 quadrupole couplings of various elements lay typically 10% from the measured ones, and within 25% four times in five, though small ones can be far off."}, "notes": ["The gradients are for atoms at rest. Vzz is the tensor's principal value of largest size. A coupling is the size of eQVzz/h, for the isotope's tabulated quadrupole moment Q (Stone, IAEA, INDC(NDS)-0833, 2021). A site's number counts its element's sites in the structure's order.", "Spin–orbit coupling is left out, which can move the gradients at and beside Sb. In our tests it moved some heavy elements' by next to nothing, and Bi's in Bi₂Se₃ by over half.", "Any hyperfine field from the 4f moments of Sm is left out.", "The remaining notes are on the crystal's structure and ground state.", "Sm is calculated as trivalent, with its 4f electrons held in the core, so their moment and levels are left out. Its PAW file is pslibrary's, regenerated with an added f projector that was set by agreement with VASP.", "Sm's empty 4f level may really lie below the conduction band, and narrow the gap.", "The gap in r²SCAN is usually too narrow, unless a real 4f level lies inside it.", "The ground state's values with spin–orbit coupling are our DFT code's without it, plus the changes that VASP finds in r²SCAN, since our DFT code can't add it with our PAW files that hold 4f electrons in the core."], "caution": "Some of these results are doubtful; see the notes after them.", "structure": {"cell": {"a": 13.029, "b": 14.312, "c": 10.843, "beta": 123.77}, "sites": [["Sm", "4e", 0, 0.1249, 0.25], ["Sm", "4e", 0, 0.6729, 0.25], ["Mo", "8f", 0.1541, 0.1058, 0.0274], ["Mo", "8f", 0.247, 0.1877, 0.6969], ["Sb", "8f", 0.1347, 0.4843, 0.536], ["O", "8f", 0.0183, 0.4426, 0.6001], ["O", "8f", 0.0798, 0.0159, 0.9001], ["O", "8f", 0.0846, 0.2122, 0.9385], ["O", "8f", 0.1208, 0.262, 0.277], ["O", "8f", 0.1385, 0.0869, 0.1771], ["O", "8f", 0.1411, 0.1632, 0.5094], ["O", "8f", 0.18, 0.2672, 0.7556], ["O", "8f", 0.189, 0.4084, 0.9254], ["O", "8f", 0.2089, 0.4211, 0.1985]], "relaxed_in": "r²SCAN", "starting_structure": "a calculated one from the Materials Project"}, "values": {"sites": {"Sm1": {"Vzz_1e21_V_per_m2": null}, "Sm2": {"Vzz_1e21_V_per_m2": null}, "Mo1": {"Vzz_1e21_V_per_m2": 8.21, "asymmetry": 0.25, "isotope": "95Mo", "quadrupole_coupling_size_MHz": 4.37, "highest_NQR_line_MHz": 1.29}, "Mo2": {"Vzz_1e21_V_per_m2": 1.59, "asymmetry": 0.35, "isotope": "95Mo", "quadrupole_coupling_size_MHz": 0.848, "highest_NQR_line_MHz": 0.249}, "Sb": {"Vzz_1e21_V_per_m2": -40.0, "asymmetry": 0.04, "Vzz_axis": "at 38° to its shortest bond (to O)", "isotope": "121Sb", "quadrupole_coupling_size_MHz": 525, "highest_NQR_line_MHz": 157}, "O1": {"Vzz_1e21_V_per_m2": 6.61, "asymmetry": 0.83, "isotope": "17O", "quadrupole_coupling_size_MHz": 4.09, "highest_NQR_line_MHz": 1.11}, "O2": {"Vzz_1e21_V_per_m2": -2.35, "asymmetry": 0.98, "isotope": "17O", "quadrupole_coupling_size_MHz": 1.45, "highest_NQR_line_MHz": 0.386}, "O3": {"Vzz_1e21_V_per_m2": 2.47, "asymmetry": 0.28, "isotope": "17O", "quadrupole_coupling_size_MHz": 1.53, "highest_NQR_line_MHz": 0.452}, "O4": {"Vzz_1e21_V_per_m2": -2.36, "asymmetry": 0.75, "isotope": "17O", "quadrupole_coupling_size_MHz": 1.46, "highest_NQR_line_MHz": 0.402}, "O5": {"Vzz_1e21_V_per_m2": -3.07, "asymmetry": 0.78, "isotope": "17O", "quadrupole_coupling_size_MHz": 1.9, "highest_NQR_line_MHz": 0.521}, "O6": {"Vzz_1e21_V_per_m2": 2.35, "asymmetry": 0.58, "isotope": "17O", "quadrupole_coupling_size_MHz": 1.46, "highest_NQR_line_MHz": 0.413}, "O7": {"Vzz_1e21_V_per_m2": 1.82, "asymmetry": 0.89, "isotope": "17O", "quadrupole_coupling_size_MHz": 1.12, "highest_NQR_line_MHz": 0.303}, "O8": {"Vzz_1e21_V_per_m2": 3.83, "asymmetry": 0.53, "isotope": "17O", "quadrupole_coupling_size_MHz": 2.37, "highest_NQR_line_MHz": 0.677}, "O9": {"Vzz_1e21_V_per_m2": 8.78, "asymmetry": 0.09, "isotope": "17O", "quadrupole_coupling_size_MHz": 5.43, "highest_NQR_line_MHz": 1.63}}}, "ground_state": {"method": "r²SCAN", "program": "our DFT code", "energy_above_hull_meV_per_atom": 0, "magnetic_order_without_4f_moments": "none"}, "notes_on_the_results": {"notes": ["In 10²¹ V/m², Vzz comes out as +6.31 (asymmetry 0.00) at Sm1 and +4.68 (asymmetry 0.27) at Sm2. That isn't given as a value, since the 4f electrons are frozen as a round shell, which leaves out their own gradient.", "Among the atoms of Sb, Vzz lies along 2 different directions.", "By Löwdin's projections, Sb's p orbital along the axis of Vzz holds 0.84 electrons, and the two across it 0.49 each on average. These counts move charge from anions to cations, so they compare only between sites with like neighbours, and to about 0.03 electron. In our tests such counts followed large changes of a gradient, but not always those of about 10%.", "Where the asymmetry is near 1, Vzz's sign and axis say little."]}, "run_times": {"this_property": ["Our DFT code, r²SCAN single point with electric field gradients (52 atoms, 48 k-points): 59 s on 16 vCPUs (AMD EPYC).", "Our DFT code, r²SCAN single point (52 atoms, 48 k-points): 62 s on 16 vCPUs (AMD EPYC).", "Together these used 32 vCPU-minutes."]}}